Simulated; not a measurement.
{"formula": "KBr", "space_group": "Fm-3m", "property": "the band gap in the modified Becke–Johnson potential, a semilocal stand-in for a hybrid", "method": {"name": "the mBJ potential, starting from the crystal as relaxed in r²SCAN+rVV10", "program": "VASP 6.6.1", "run_in": "mBJ", "in_general": "Tran and Blaha's potential (2009) is made for gaps. It is self-consistent on the ground state's structure and magnetic order, without spin–orbit coupling. In our tests against measured gaps, it erred by 0.2 eV without bias for 29 common s–p semiconductors, where r²SCAN was 0.55 too low. mBJ averaged 0.7 too low for wide-gap insulators, 0.4 for empty d shells and 1.3 for copper(I). Open d shells can be far off. VASP gives the potential and its levels, and our own scripts find the band edges.", "caveats": ["The authors of mBJ fitted its two parameters to the measured band gaps of 23 solids, and this crystal may have been among them."]}, "structure": {"cell": {"a": 6.54}, "sites": [["K", "4a", 0, 0, 0], ["Br", "4b", 0.5, 0.5, 0.5]], "relaxed_in": "r²SCAN+rVV10", "starting_structure": "a measured one from the Crystallography Open Database"}, "values": {"band_gap_in_mBJ_in_eV": 7.29, "excess_of_the_least_direct_gap_over_the_band_gap_in_mBJ_in_eV": 0}, "notes_on_the_results": {"notes": ["Band gap in mBJ, by VASP, on the structure that r²SCAN+rVV10 gave: 7.29 eV, direct, at Γ.", "The potential's strength c, which follows from the cell's mean of |∇ρ|/ρ, is 1.37. Becke and Johnson's own potential has c = 1.", "Band gap in r²SCAN+rVV10 itself, by our DFT code in the ground state: 5.05 eV, direct, at Γ."]}, "run_times": {"this_calculation": ["VASP, mBJ ground state and band-edge search (2 atoms, 5×5×5 k-mesh): 82 s on 16 vCPUs (AMD EPYC)."]}}